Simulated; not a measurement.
{"formula": "BaCu2F8", "space_group": "C2", "property": "band gap under pressure", "method": {"name": "r²SCAN, from cells of slightly less and more volume with the shape and atoms relaxed, at 0 K", "program": "dft", "known_error": "In our tests of r²SCAN on nine mostly stiff crystals without moments, the gap's dE/d ln V was on average 1.0 eV from the measured one and its dE/dP 7 meV per GPa, though a soft crystal's error per GPa can be many times that."}, "notes": ["The remaining notes are on the crystal's structure and ground state.", "In our tests on oxides and fluorides of Cu or Ag that is beyond divalent, the gap in r²SCAN was typically 45 to 65% narrower than HSE06's, which may itself be too wide."], "values": {"gap_slope_with_pressure_meV_per_GPa": -125, "gap_slope_with_log_volume_eV": 3.64, "least_direct_gap_slope_with_log_volume_eV": 3.47, "hydrostatic_bulk_modulus_GPa": 29.2}, "structure": {"cell": {"a": 12.422, "b": 5.166, "c": 5.544, "beta": 112.14}, "sites": [["Ba", "2a", 0, 0, 0], ["Cu", "4c", 0.2479, 0.0694, 0.7447], ["F", "4c", 0.1072, 0.1801, 0.6924], ["F", "4c", 0.1096, 0.4564, 0.1944], ["F", "4c", 0.1922, 0.9054, 0.4419], ["F", "4c", 0.1947, 0.7482, 0.9613]], "relaxed_in": "r²SCAN", "starting_structure": "a calculated one from the Alexandria database"}, "ground_state": {"method": "r²SCAN", "program": "dft", "energy_above_hull_meV_per_atom": 64, "band_gap_eV": 1.26, "magnetic_order": "none"}, "notes_on_the_results": {"notes": ["With 2% less and more volume (steps of 0.02 in ln V), and the shape and atoms relaxed, the pressure changes by +0.62 and −0.55 GPa, which is a bulk modulus of 29.2 GPa. Each 1% of volume changes a by 0.27%, b by 0.48% and c by 0.36%, and the angles too.", "The r²SCAN gap changes by −72 meV when squeezed and by +74 meV when stretched, so dE/d ln V is 3.64 eV and dE/dP is −124.7 meV per GPa.", "The least direct gap changes by −68 meV when squeezed and by +70 meV when stretched, so its dE/d ln V is 3.47 eV and its dE/dP is −118.7 meV per GPa."]}, "run_times": {"this_property": ["r²SCAN relaxation in a fixed cell, 9 runs (11 atoms, 245 k-points): from 13 s (2 steps) to 30 s (5 steps) on 16 vCPUs (AMD EPYC), summing to 2.8 min.", "r²SCAN single point with band energies, 3 runs (11 atoms, bands at 68 k-points): from 19 s (48 k-points) to 21 s (60 k-points) on 4 vCPUs (AMD EPYC), summing to 60 s.", "Together these used 49 vCPU-minutes."]}}